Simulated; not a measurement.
{"series": "Defects on Al's site in AlAs, at a charge of 0, as scatterers of heat", "what_changes": "the guest", "about": "These values are gathered from the members' own records, and the series may have further members that aren't given here. A pair of members is compared in the methods that have both. The methods disagree on it if two put it in opposite orders, each by more than any stated margin, and it's otherwise too close to tell if one is within that margin. Signs are counted likewise. A percentage is null where the mean size is within the margin. Agreement between methods doesn't show that they're right.", "quantities": [{"quantity": "the thermal resistivity that 1e20 defects per cm³ add at 300 K, in m K/kW", "methods_and_checks": ["Each value is from VASP's force constants in that method, our T-matrix for one defect, and phono3py's Boltzmann equation, with our own sum over the three lowest branches. HSE06 and PBEsol take part of their force constants from r²SCAN, so the three aren't independent. Scattering by free carriers is left out, and for dopants that give them the measured added resistivity is typically four times r²SCAN's. For other impurities r²SCAN's is typically off by a factor of 1.6, either way. Both missed our pass mark of 1.5. Defects nearly always lower the conductivity, so the tally of signs says little here."], "members": [{"member": "B", "r²SCAN": 7.49, "HSE06": 7.84, "PBEsol": 8.11}, {"member": "C", "r²SCAN": 9.11, "HSE06": 8.34, "PBEsol": 7.59}, {"member": "P", "note": "It's rough in HSE06 and PBEsol, for a reason that its own record gives.", "r²SCAN": 28.6, "HSE06": 31.2, "PBEsol": 28.9}, {"member": "V", "r²SCAN": 7.58, "HSE06": 7.79, "PBEsol": 8.09}, {"member": "Fe", "r²SCAN": 8.33, "HSE06": 9.24, "PBEsol": 9.18}, {"member": "Ni", "r²SCAN": 7.39, "HSE06": 11.3, "PBEsol": 7.22}, {"member": "Ga", "r²SCAN": 7.04, "HSE06": 6.69, "PBEsol": 6.1}, {"member": "In", "r²SCAN": 15.6, "HSE06": 15.4, "PBEsol": 16.2}, {"member": "Sb", "note": "It's rough in HSE06, for a reason that its own record gives.", "r²SCAN": 33.7, "HSE06": 35.7, "PBEsol": 34.9}, {"member": "La", "r²SCAN": 29.2, "HSE06": 29.0, "PBEsol": 33.6}, {"member": "Ta", "r²SCAN": 22.8, "HSE06": 23.1, "PBEsol": 26.0}], "agreement": {"all methods": {"on_each_member's_sign": {"agree": 11, "disagree": 0}, "on_each_pair's_order": {"agree": 46, "disagree": 9}}, "HSE06 against r²SCAN": {"on_each_member's_sign": {"agree": 11, "disagree": 0}, "on_each_pair's_order": {"agree": 48, "disagree": 7}, "mean_difference": 0.796, "mean_absolute_difference_as_percent_of_the_mean_size": 6.7, "mean_absolute_difference_in_changes_between_members_as_percent_of_their_mean_size": 13.7}, "PBEsol against r²SCAN": {"on_each_member's_sign": {"agree": 11, "disagree": 0}, "on_each_pair's_order": {"agree": 51, "disagree": 4}, "mean_difference": 0.823, "mean_absolute_difference_as_percent_of_the_mean_size": 8.1, "mean_absolute_difference_in_changes_between_members_as_percent_of_their_mean_size": 16.0}}}, {"quantity": "the fall in the conductivity, as a mean over directions, at 300 K with 1e20 defects per cm³, in per cent", "methods_and_checks": ["Each value is from VASP's force constants in that method, our T-matrix for one defect, and phono3py's Boltzmann equation, with our own sum over the three lowest branches. HSE06 and PBEsol take part of their force constants from r²SCAN, so the three aren't independent. Scattering by free carriers is left out, and for dopants that give them the measured added resistivity is typically four times r²SCAN's. For other impurities r²SCAN's is typically off by a factor of 1.6, either way. Both missed our pass mark of 1.5. Defects nearly always lower the conductivity, so the tally of signs says little here."], "members": [{"member": "B", "r²SCAN": 42.8, "HSE06": 43.8, "PBEsol": 36.4}, {"member": "C", "r²SCAN": 47.7, "HSE06": 45.4, "PBEsol": 34.9}, {"member": "P", "note": "It's rough in HSE06 and PBEsol, for a reason that its own record gives.", "r²SCAN": 74.1, "HSE06": 75.6, "PBEsol": 67.1}, {"member": "V", "r²SCAN": 43.1, "HSE06": 43.7, "PBEsol": 36.4}, {"member": "Fe", "r²SCAN": 45.4, "HSE06": 47.9, "PBEsol": 39.3}, {"member": "Ni", "r²SCAN": 42.5, "HSE06": 52.8, "PBEsol": 33.8}, {"member": "Ga", "r²SCAN": 41.3, "HSE06": 40.0, "PBEsol": 30.1}, {"member": "In", "r²SCAN": 60.9, "HSE06": 60.6, "PBEsol": 53.4}, {"member": "Sb", "note": "It's rough in HSE06, for a reason that its own record gives.", "r²SCAN": 77.1, "HSE06": 78.1, "PBEsol": 71.1}, {"member": "La", "r²SCAN": 74.5, "HSE06": 74.3, "PBEsol": 70.4}, {"member": "Ta", "r²SCAN": 69.5, "HSE06": 69.7, "PBEsol": 64.8}], "agreement": {"margin": 1.0, "all methods": {"on_each_member's_sign": {"agree": 11, "disagree": 0}, "on_each_pair's_order": {"agree": 45, "disagree": 8, "too_close_to_tell": 2}}, "HSE06 against r²SCAN": {"on_each_member's_sign": {"agree": 11, "disagree": 0}, "on_each_pair's_order": {"agree": 48, "disagree": 3, "too_close_to_tell": 4}, "mean_difference": 1.18, "mean_absolute_difference_as_percent_of_the_mean_size": 3.4, "mean_absolute_difference_in_changes_between_members_as_percent_of_their_mean_size": 18.5}, "PBEsol against r²SCAN": {"on_each_member's_sign": {"agree": 11, "disagree": 0}, "on_each_pair's_order": {"agree": 47, "disagree": 3, "too_close_to_tell": 5}, "mean_difference": -7.38, "mean_absolute_difference_as_percent_of_the_mean_size": 13.1, "mean_absolute_difference_in_changes_between_members_as_percent_of_their_mean_size": 17.3}}}, {"quantity": "the guest's mean stiffness against being moved alone, as a change in per cent from that of the atom that it replaces", "methods_and_checks": ["Each value is from VASP's force constants in that method, our T-matrix for one defect, and phono3py's Boltzmann equation, with our own sum over the three lowest branches. HSE06 and PBEsol take part of their force constants from r²SCAN, so the three aren't independent. Scattering by free carriers is left out, and for dopants that give them the measured added resistivity is typically four times r²SCAN's. For other impurities r²SCAN's is typically off by a factor of 1.6, either way. Both missed our pass mark of 1.5."], "members": [{"member": "B", "r²SCAN": -6.0, "HSE06": 1.0, "PBEsol": 2.0}, {"member": "C", "r²SCAN": -20.0, "HSE06": -9.0, "PBEsol": -6.0}, {"member": "P", "note": "It's rough in HSE06 and PBEsol, for a reason that its own record gives.", "r²SCAN": -28.0, "HSE06": -23.0, "PBEsol": -22.0}, {"member": "V", "r²SCAN": 14.0, "HSE06": 12.0, "PBEsol": 19.0}, {"member": "Fe", "r²SCAN": -12.0, "HSE06": -13.0, "PBEsol": -7.0}, {"member": "Ni", "r²SCAN": -15.0, "HSE06": -18.0, "PBEsol": -9.0}, {"member": "Ga", "r²SCAN": -8.0, "HSE06": -7.0, "PBEsol": -7.0}, {"member": "In", "r²SCAN": -7.0, "HSE06": -6.0, "PBEsol": -7.0}, {"member": "Sb", "note": "It's rough in HSE06, for a reason that its own record gives.", "r²SCAN": -18.0, "HSE06": -15.0, "PBEsol": -16.0}, {"member": "La", "r²SCAN": -9.0, "HSE06": -8.0, "PBEsol": -10.0}, {"member": "Ta", "r²SCAN": 46.0, "HSE06": 44.0, "PBEsol": 53.0}], "agreement": {"margin": 2.0, "all methods": {"on_each_member's_sign": {"agree": 10, "disagree": 0, "too_close_to_tell": 1}, "on_each_pair's_order": {"agree": 35, "disagree": 5, "too_close_to_tell": 15}}, "HSE06 against r²SCAN": {"on_each_member's_sign": {"agree": 10, "disagree": 0, "too_close_to_tell": 1}, "on_each_pair's_order": {"agree": 43, "disagree": 3, "too_close_to_tell": 9}, "mean_difference": 1.91, "mean_absolute_difference_as_percent_of_the_mean_size": 20.2, "mean_absolute_difference_in_changes_between_members_as_percent_of_their_mean_size": 24.0}, "PBEsol against r²SCAN": {"on_each_member's_sign": {"agree": 10, "disagree": 0, "too_close_to_tell": 1}, "on_each_pair's_order": {"agree": 37, "disagree": 3, "too_close_to_tell": 15}, "mean_difference": 4.82, "mean_absolute_difference_as_percent_of_the_mean_size": 30.1, "mean_absolute_difference_in_changes_between_members_as_percent_of_their_mean_size": 23.8}}}]}